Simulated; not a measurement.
{"formula": "Ca3Ga3TaSi2O14", "space_group": "P321", "property": "Seebeck coefficient against doping and temperature", "of": {"carriers": "electrons"}, "method": {"name": "Boltzmann equation at a constant relaxation time, on HSE06's bands with spin–orbit coupling, as our own script fitted them to its levels and r²SCAN's", "program": "The DFT code and BoltzTraP2 26.3.1"}, "notes": ["BoltzTraP2 interpolated the bands from 71 k-points that symmetry leaves distinct, and misses further points near the edges by about 3 meV.", "Each mass is that of one parabolic band with as many electrons and the same conductivity or Seebeck coefficient.", "The values without an axis are for grains of all orientations side by side.", "While one sign of carrier conducts, the coefficient depends on how the relaxation time changes with energy, and not on its length. The second set of values has scattering in proportion to the density of states, which in doped crystals missed measurements by more, nearly always falling short, and sometimes had the wrong sign.", "Doping only moves the Fermi level in the static crystal's bands, which is crude at 10²¹ per cm³. Phonon drag and polarons are left out, and whether the crystal can be so doped or so heated isn't calculated.", "The remaining notes are on the crystal's structure and ground state.", "In a wide-gap oxide of Ti, V, Nb, Ta, Mo or W, the gap in r²SCAN is typically 0 to 15% below the measured edge of absorption, by our tests."], "caution": "Some of these results are doubtful; see the notes after them.", "structure": {"cell": {"a": 8.105, "c": 4.978}, "sites": [["Ca", "3e", 0.4235, 0, 0], ["Ga", "3f", 0.7448, 0, 0.5], ["Ta", "1a", 0, 0, 0], ["Si", "2d", "1/3", "2/3", 0.5511], ["O", "2d", "1/3", "2/3", 0.2304], ["O", "6g", 0.0846, 0.2252, 0.2361], ["O", "6g", 0.1554, 0.679, 0.6903]], "relaxed_in": "r²SCAN", "starting_structure": "a measured one from the Crystallography Open Database"}, "values": {"net_doping_per_cm3": [1e+18, 1e+19, 1e+20, 1e+21], "seebeck_coefficient_microvolt_per_K": {"300 K": [-471, -278, -117, -44], "600 K": [-585, -388, -206, -71], "900 K": [-649, -452, -260, -93]}, "seebeck_coefficient_with_scattering_by_density_of_states_microvolt_per_K": {"300 K": [-406, -214, -57, -42], "600 K": [-503, -306, -124, -32], "900 K": [-568, -370, -181, -39]}, "seebeck_coefficient_by_axis_microvolt_per_K": {"a": {"300 K": [-458, -264, -95, 38], "600 K": [-540, -343, -152, 21], "900 K": [-587, -389, -194, -7]}, "c": {"300 K": [-480, -286, -128, -54], "600 K": [-605, -409, -227, -82], "900 K": [-670, -472, -280, -103]}}, "conductivity_over_relaxation_time_1e18_per_ohm_m_s": {"300 K": [0.035, 0.35, 3.1, 19], "600 K": [0.028, 0.28, 2.6, 17], "900 K": [0.022, 0.22, 2.1, 14]}, "conductivity_over_relaxation_time_by_axis_1e18_per_ohm_m_s": {"a": {"300 K": [0.021, 0.2, 1.6, 3.0], "600 K": [0.013, 0.13, 1.1, 2.7], "900 K": [0.0081, 0.08, 0.7, 2.4]}, "c": {"300 K": [0.064, 0.64, 6.1, 50], "600 K": [0.058, 0.58, 5.6, 45], "900 K": [0.05, 0.5, 4.8, 38]}}, "fermi_level_above_the_conduction_band_bottom_eV": {"300 K": [-0.08, -0.01, 0.08, 0.25], "600 K": [-0.22, -0.1, 0.04, 0.24], "900 K": [-0.4, -0.22, -0.03, 0.22]}, "conductivity_mass_in_electron_masses": {"300 K": [0.8, 0.81, 0.9, 1.5], "600 K": [1.0, 1.0, 1.1, 1.7], "900 K": [1.3, 1.3, 1.4, 2.0]}, "seebeck_mass_in_electron_masses": {"300 K": [0.84, 0.85, 0.94, 1.5], "600 K": [1.0, 1.0, 1.1, 1.2], "900 K": [1.1, 1.1, 1.1, 1.1]}, "highest_power_factor_over_relaxation_time_1e10_W_per_m_K2_s": {"300 K": 4.8, "600 K": 13, "900 K": 18}, "doping_at_that_power_factor_per_cm3": {"300 K": 6e+20, "600 K": 3e+20, "900 K": 3e+20}, "seebeck_coefficient_at_that_power_factor_microvolt_per_K": {"300 K": -62, "600 K": -134, "900 K": -168}, "with_a_coefficient_of_at_least_100_microvolt_per_K": {"highest_power_factor_over_relaxation_time_1e10_W_per_m_K2_s": {"300 K": 4.3}, "doping_at_that_power_factor_per_cm3": {"300 K": 1e+20}, "seebeck_coefficient_at_that_power_factor_microvolt_per_K": {"300 K": -119}}, "gap_of_these_bands_eV": 5.86}, "ground_state": {"method": "r²SCAN", "program": "dft", "energy_above_hull_meV_per_atom": 4, "magnetic_order": "none"}, "notes_on_the_results": {"notes": ["The bands are r²SCAN's, corrected by a fit to HSE06's own levels at 36 k-points. Near the edges the fit misses a point that is left out of it by about 2 meV, on average.", "The bands have a gap of 5.86 eV, against a gap of 4.75 eV in r²SCAN with spin–orbit coupling.", "Within 0.3 eV of their bottom, the conduction bands have minima at Γ (one valley).", "The highest power factor is sought among the dopings of 10¹⁷ to 10²¹ per cm³ that give the coefficient the carriers' own sign, and leave the Fermi level within 0.5 eV of the gap. At 300 K its coefficient is under 100 μV/K in size, so the carriers' own conduction of heat would leave a poor thermoelectric."], "on_the_method": {"known_error": "In our only tests with gaps over 1 eV in r²SCAN, on three oxides and TiCoSb, whose gaps reach 2.2 eV, it fell short of all 14 measured coefficients, typically by a third."}}, "run_times": {"this_property": ["r²SCAN+SOC single point with band energies, 5 runs (23 atoms, 36 k-points): from 25 s (bands at 4 k-points) to 88 s (bands at 66 k-points) on 16 vCPUs (AMD EPYC), summing to 4.0 min.", "Gaussian-process model of a hybrid's correction to the bands, 3 runs: 2 s each on 4 vCPUs (AMD EPYC), summing to 6 s.", "HSE06+SOC single point with band energies, 3 runs (23 atoms, 16 k-points, light settings): from 2.6 min (bands at 9 k-points) to 4.5 min (bands at 12 k-points) on 32 vCPUs (AMD EPYC), summing to 10 min.", "BoltzTraP2, band interpolation and Boltzmann transport (23 atoms, 38 bands, 71 irreducible k-points): 10 s on 4 vCPUs (AMD EPYC).", "BoltzTraP2, band interpolation and search for valleys (23 atoms, 38 bands, 71 irreducible k-points): 3 s on 4 vCPUs (AMD EPYC).", "Together these used 6.5 vCPU-hours."]}}